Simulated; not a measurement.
{"formula": "CrCoP2", "space_group": "Pmc2_1", "property": "band gap", "method": {"name": "HSE06, without phonons or spin–orbit coupling", "program": "dft", "known_error": "In our tests HSE06 closed several narrow gaps, of up to 0.3 eV, and an optical one of 0.75 eV. A zero can also be false where the real crystal has a lower symmetry."}, "notes": ["The run keeps the crystal's symmetry, so it could miss a gap that needs orbitals or charges to order.", "The remaining notes are on the crystal's structure and ground state.", "r²SCAN puts the magnetic metals Cr, Fe and Co too low in energy beside many of their compounds, so one that has been made can seem unstable, most of all where that element is among its competing phases.", "r²SCAN can give a metal moments that are too large, or that the real one lacks, and can choose the wrong order."], "values": {"band_gap_eV": 0.0}, "structure": {"cell": {"a": 3.195, "b": 5.767, "c": 5.205}, "sites": [["Cr", "2a", 0, 0.0501, 0], ["Co", "2b", 0.5, 0.4504, 0.0031], ["P", "2a", 0, 0.3317, 0.3135], ["P", "2b", 0.5, 0.1884, 0.69]], "relaxed_in": "r²SCAN", "starting_structure": "a calculated one, made by putting other elements into a structure from the Materials Project or the Crystallography Open Database and relaxing it with the learned potential PET-OMat"}, "ground_state": {"method": "r²SCAN", "program": "dft", "energy_above_hull_meV_per_atom": 33, "band_gap_eV": 0.0, "magnetic_order": "antiferromagnetic"}, "notes_on_the_results": {"notes": ["The bands touch, cross or nearly do, so any gap is under 0.05 eV.", "The band edges aren't followed once the gap has closed, so how far the bands overlap or have crossed is unknown."]}, "run_times": {"this_property": ["HSE06 single point with band energies, 2 runs (16 atoms, 90 k-points, spin-polarised): 2.0 min (bands at 11 k-points) and 2.2 min (bands at 6 k-points) on 16 vCPUs (AMD EPYC).", "HSE06 single point (16 atoms, 90 k-points, spin-polarised): 71 s on 16 vCPUs (AMD EPYC).", "Together these used 87 vCPU-minutes."]}}